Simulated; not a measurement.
{"formula": "RbMnUS3", "space_group": "Cmcm", "property": "Bader charges", "method": {"name": "r²SCAN+rVV10, with Bader's analysis of the density", "program": "our DFT code", "known_error": "In our tests on over 100 crystals, our DFT code's and VASP's mean charges of an element differed by 0.01 e in the median, and by about 0.3 e at most, in perchlorates, where our DFT code's match a calculation with all the electrons."}, "notes": ["Sites are numbered by element in the order of the structure's list, and are given only where an element's atoms differ by 0.05 e or more.", "A Bader charge is not an oxidation state: in a salt it's usually smaller, and in an alloy it also counts how the atoms share the space.", "Our own script averages the atoms' charges, and gives any maximum of the density on a bond between two like atoms of a non-metal or metalloid to those atoms.", "Electrons between the atoms, as in an electride, count as an atom's unless the density has a maximum there.", "The values leave out spin–orbit coupling.", "The remaining notes are on the crystal's structure and ground state.", "A partly filled 5f shell has several states in r²SCAN, and a calculation can end in one that is up to 0.1 eV per atom above the lowest, with another gap and another ranking of the magnetic orders.", "The ground state's moments on uranium are the spins alone, without the orbital moments that spin–orbit coupling brings. The real moments on uranium, and their order, may be quite different, or they may vanish.", "r²SCAN puts the filled 5f levels of uranium too high and the empty ones too low, which can close a gap, and then makes its magnetic order unreliable.", "Without a U, r²SCAN+rVV10 can turn an insulating sulfide or selenide with moments into a metal, as r²SCAN did GaV₄S₈ in our tests, though most such metals had no gap in HSE06 either.", "r²SCAN+rVV10 can give a metal moments that are too large, or that the real one lacks, and can choose the wrong order."], "caution": "The crystal's structure or ground state is in some doubt; see the notes after the results.", "structure": {"cell": {"a": 4.016, "b": 14.501, "c": 10.635}, "sites": [["Rb", "4c", 0, 0.2629, 0.25], ["Mn", "4c", 0, 0.5404, 0.25], ["U", "4a", 0, 0, 0], ["S", "4c", 0, 0.9463, 0.25], ["S", "8f", 0, 0.3754, 0.5613]], "relaxed_in": "r²SCAN+rVV10", "starting_structure": "a calculated one from the Alexandria database"}, "values": {"mean_charges_e": {"Rb": 0.83, "Mn": 1.01, "U": 1.94, "S": -1.26}, "charges_of_unlike_sites_e": {"S1": -1.3, "S2": -1.24}, "mean_basin_volumes_Å3": {"Rb": 27.5, "Mn": 13.2, "U": 20.3, "S": 31.3}}, "ground_state": {"method": "r²SCAN+rVV10", "program": "our DFT code", "energy_above_hull_meV_per_atom": 14, "magnetic_order": "ferrimagnetic", "kind_of_order_is_decided_in_this_method": false}, "notes_on_the_results": {"notes": ["The remaining notes are on the crystal's structure and ground state.", "The magnetic order is undecided, since the lowest states are too close to rank with confidence."]}, "run_times": {"this_property": ["Our DFT code, r²SCAN+rVV10 single point with Bader charges (12 atoms, 288 k-points, spin-polarised): 80 s on 16 vCPUs (Intel Xeon)."]}}